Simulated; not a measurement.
{"formula": "BiSbO4", "space_group": "C2/c", "property": "surface energy and band edges", "of": {"face": "(3 0 1)", "termination": "BiSbO4, with BiSbO4 at 1.40 Å beneath it as cut"}, "method": {"name": "r²SCAN on a slab, with HSE06 for the band edges that are marked so", "program": "dft", "known_error": "In our tests on ten faces, ionisation energies were on average 0.4 eV off in HSE06 and 0.8 in r²SCAN, and up to 1.1 and 1.7 too low (MgO), and seven faces' affinities 0.3 and 0.4 eV off on average, and up to 0.9 and 1.2; the surface energy is untested."}, "notes": ["The band edges are the crystal's own, and leave out the face's states in the gap.", "The slab is bare and stoichiometric. A learned potential (PET-OMat) chose its cut and starting positions, from which r²SCAN relaxed it, with its middle held. A reconstruction may have been missed.", "The remaining notes are on the crystal's structure and ground state.", "With spin–orbit coupling a gap in r²SCAN is usually too narrow, so it needn't be nearer the real one than the gap without."], "caution": "Some of these results are doubtful; see the notes after them.", "values": {"surface_energy_J_per_m2": 1.27, "ionisation_energy_eV": 7.92, "electron_affinity_eV": 4.56, "ionisation_energy_hse06_eV": 8.67, "electron_affinity_hse06_eV": 4.37, "gap_at_face_eV": 2.89, "filled_surface_states_above_valence_top_eV": 0.47, "tensile_surface_stress_averaged_over_directions_N_per_m": -0.3, "outer_atoms_move_out_from_slab_middle_A": {"O": {"least": -0.03, "greatest": 1.11}, "Bi": -0.17, "Sb": -0.12}}, "structure": {"cell": {"a": 12.056, "b": 4.917, "c": 5.507, "beta": 104.96}, "sites": [["Bi", "4e", 0, 0.2379, 0.25], ["Sb", "4c", 0.25, 0.25, 0], ["O", "8f", 0.0963, 0.0921, 0.9614], ["O", "8f", 0.1879, 0.4599, 0.6828]], "relaxed_in": "r²SCAN", "starting_structure": "a measured one from the Crystallography Open Database", "slab": {"atoms": 144, "thickness_A": 16.9, "surface_cell": {"a": 4.92, "b": 22.83, "gamma": 90.0}}}, "ground_state": {"method": "r²SCAN", "program": "dft", "energy_above_hull_meV_per_atom": 0, "magnetic_order": "none"}, "notes_on_the_results": {"notes": ["Relaxing moves O atoms by up to 1.5 Å, so the values are of a face that has rearranged, and may no longer end as it was cut.", "The surface stress isn't converged with thickness: a thinner slab gives 0.0 N/m.", "The cut breaks 7.1 Sb–O (1.97 to 2.00 Å) and 3.6 Bi–O (2.15 Å) bonds per nm², besides 10.7 Bi–O (2.81 to 3.04 Å) contacts, for the two new faces together.", "The values leave out spin–orbit coupling, which takes the crystal's gap from 3.36 to 3.17 eV, and can move both band edges.", "The remaining notes are on the crystal's structure and ground state.", "Without spin–orbit coupling, a wide gap in r²SCAN of an oxide of Bi is typically within about 10% of the measured edge of absorption."]}, "run_times": {"this_property": ["The learned potential PET-OMat, first guess at the structure, which DFT may not use (12 atoms): 8 s on 4 vCPUs (Intel Xeon).", "The learned potential PET-OMat, screening and relaxations of candidate slabs, 3 runs (at most 128 atoms): from 84 s (1 face) to 8.4 min (14 faces) on 16 vCPUs, summing to 12 min.", "r²SCAN relaxation in a fixed cell, 6 runs (cell with vacuum): from 14 s (24 atoms, 12 k-points, 8 steps) to 3.3 min (144 atoms, 4 k-points, 10 steps) on 16 vCPUs (AMD EPYC), summing to 6.5 min.", "r²SCAN single point, 7 runs (cell with vacuum): from 10 s (24 atoms, 20 k-points) to 66 s (144 atoms, 5 k-points) on 16 vCPUs (AMD EPYC), summing to 3.0 min.", "r²SCAN single point, 5 runs: from 9 s (12 atoms, 100 k-points) to 23 s (36 atoms, 4 k-points, cell with vacuum) on 4 vCPUs (AMD EPYC), summing to 74 s.", "r²SCAN single point with band energies, 3 runs (cell with vacuum): from 35 s (36 atoms, 20 k-points, bands at 38 k-points) to 2.5 min (144 atoms, 5 k-points, bands at 13 k-points) on 16 vCPUs (AMD EPYC), summing to 3.9 min.", "r²SCAN single point with band energies, 2 runs (12 atoms, 48 k-points, bands at 1 k-point): 8 s each on 4 vCPUs (AMD EPYC).", "HSE06 single point with band energies (12 atoms, 48 k-points, bands at 1 k-point): 17 s on 16 vCPUs (AMD EPYC).", "HSE06 single point, 2 runs (cell with vacuum): 2.6 min (24 atoms, 9 k-points) and 5.2 min (36 atoms, 4 k-points) on 16 vCPUs (AMD EPYC).", "HSE06 single point (96 atoms, 3 k-points, cell with vacuum): 79 min on 32 vCPUs (AMD EPYC).", "Together these used 51 vCPU-hours.", "These runs were for 3 cuts of its faces together."]}}